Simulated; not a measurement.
{"formula": "TlVHCl6", "space_group": "P1", "property": "band gap", "method": {"name": "HSE06, without phonons or spin–orbit coupling, but for the values that name the coupling", "program": "dft", "known_error": "In our tests on 44 magnetic insulators of 3d metals, HSE06 missed the measured gap, mostly an edge of absorption, by 0.7 eV on average, and was usually too wide."}, "notes": ["The least direct gap is taken within one spin.", "HSE06 can hold up moments and open a false gap in a compound that is really a metal, as many with one d electron or a mixed valence are.", "That is with the moments along c, and is only an estimate, since a magnet's band edges may be other states in the two methods.", "Coordinates of k are in the reciprocal axes of the conventional cell.", "The remaining notes are on the crystal's structure and ground state.", "r²SCAN+U+rVV10 can choose the wrong magnetic order, or give one to a crystal that really has none.", "A U can give moments to a compound with one d electron that really has none, as it does the metal SrVO₃, and VO₂, whose ions really pair."], "caution": "The crystal's structure or ground state is in some doubt; see the notes after the results.", "structure": {"cell": {"a": 6.255, "b": 6.207, "c": 6.623, "alpha": 90.38, "beta": 77.26, "gamma": 66.63}, "sites": [["Tl", "1a", 0, 0, 0], ["V", "1a", 0.7654, 0.62, 0.6338], ["H", "1a", 0.2572, 0.3192, 0.2843], ["Cl", "1a", 0.0642, 0.46, 0.7872], ["Cl", "1a", 0.0442, 0.6789, 0.3581], ["Cl", "1a", 0.3619, 0.0865, 0.2509], ["Cl", "1a", 0.5156, 0.5583, 0.9131], ["Cl", "1a", 0.6707, 0.4348, 0.4137], ["Cl", "1a", 0.5884, 0.9996, 0.7139]], "relaxed_in": "r²SCAN+U+rVV10 (U = 1 eV on V)", "starting_structure": "a calculated one from the Alexandria database"}, "values": {"band_gap_eV": 2.34, "gap_type": "indirect", "valence_top_at": "zone-boundary point k = (0.5, 0, 0)", "conduction_bottom_at": "Γ", "least_direct_gap_eV": 2.41, "least_direct_gap_at": "zone-boundary point k = (0.5, 0, 0)", "band_gap_with_spin_orbit_eV": 2.34, "sizes_of_the_largest_moments_within_atomic_spheres_μB": {"V": 0.92}}, "ground_state": {"method": "r²SCAN+U+rVV10", "program": "dft", "energy_above_hull_meV_per_atom": 66, "band_gap_eV": 1.09, "band_gap_with_spin_orbit_eV": 1.09, "magnetic_order": "ferromagnetic", "kind_of_order_is_decided_in_this_method": false}, "notes_on_the_results": {"notes": ["Both edges belong to the majority spin.", "Spin–orbit coupling doesn't change the gap in r²SCAN+U+rVV10 on this structure, and so is taken not to change HSE06's.", "The remaining notes are on the crystal's structure and ground state.", "The crystal's relaxation moved far from the starting structure.", "The crystal's strongest bonds, judged by their lengths, formed layers before its relaxation, and now form a three-dimensional network.", "The magnetic order is undecided, since the lowest states are too close to rank with confidence.", "The gap depends on the order: in r²SCAN+U+rVV10 and on the same k-points, another state, with opposed spins and no net moment, has a gap that is 0.15 eV wider."]}, "run_times": {"this_property": ["HSE06 single point with band energies (9 atoms, 36 k-points, bands at 6 k-points, spin-polarised): 56 s on 16 vCPUs (Intel Xeon)."]}}